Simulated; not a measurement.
{"formula": "Ru2MoGe", "space_group": "P4/mmm", "property": "Bader charges", "method": {"name": "r²SCAN, with Bader's analysis of the density", "program": "our DFT code", "known_error": "In our tests on over 100 crystals, our DFT code's and VASP's mean charges of an element differed by 0.01 e in the median, and by about 0.3 e at most, in perchlorates, where our DFT code's match a calculation with all the electrons."}, "notes": ["A Bader charge is not an oxidation state: in a salt it's usually smaller, and in an alloy it also counts how the atoms share the space.", "Our own script averages the atoms' charges, and gives any maximum of the density on a bond between two like atoms of a non-metal or metalloid to those atoms.", "Electrons between the atoms, as in an electride, count as an atom's unless the density has a maximum there."], "values": {"mean_charges_e": {"Ru": -0.53, "Mo": 0.67, "Ge": 0.38}, "mean_basin_volumes_Å3": {"Ru": 15.3, "Mo": 13.9, "Ge": 11.4}}, "structure": {"cell": {"a": 2.908, "c": 6.626}, "sites": [["Ru", "2g", 0, 0, 0.2732], ["Mo", "1c", 0.5, 0.5, 0], ["Ge", "1d", 0.5, 0.5, 0.5]], "relaxed_in": "r²SCAN", "starting_structure": "a calculated one from the Alexandria database"}, "ground_state": {"method": "r²SCAN", "program": "our DFT code", "energy_above_hull_meV_per_atom": 69, "magnetic_order": "none"}, "run_times": {"this_property": ["Our DFT code, r²SCAN single point with Bader charges (4 atoms, 3,584 k-points): 12 s on 4 vCPUs (AMD EPYC)."]}}